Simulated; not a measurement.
{"formula": "CdGa2Cl8", "space_group": "C2/m", "property": "electric field gradients and quadrupole couplings", "method": {"name": "r²SCAN+rVV10", "program": "dft", "known_error": "In our tests on 74 crystals, 83 quadrupole couplings of various elements lay typically 10% from the measured ones, and within 25% four times in five, though small ones can be far off."}, "notes": ["The gradients are for atoms at rest. Vzz is the tensor's principal value of largest size. A coupling is the size of eQVzz/h, for the isotope's tabulated quadrupole moment Q (Stone, IAEA, INDC(NDS)-0833, 2021). A site's number counts its element's sites in the structure's order.", "The remaining notes are on the crystal's structure and ground state.", "The gap of a halide in r²SCAN+rVV10 is typically 25 to 35% too narrow, by our tests."], "caution": "Some of these results are doubtful; see the notes after them.", "structure": {"cell": {"a": 12.774, "b": 7.568, "c": 6.077, "beta": 95.35}, "sites": [["Cd", "2a", 0, 0, 0], ["Ga", "4i", 0.1841, 0, 0.6317], ["Cl", "4i", 0.1767, 0, 0.268], ["Cl", "4i", 0.346, 0, 0.7528], ["Cl", "8j", 0.0931, 0.2247, 0.7509]], "relaxed_in": "r²SCAN+rVV10", "starting_structure": "a calculated one from the Open Quantum Materials Database"}, "values": {"sites": {"Cd": {"Vzz_1e21_V_per_m2": -3.23, "asymmetry": 0.13}, "Ga": {"Vzz_1e21_V_per_m2": -4.98, "asymmetry": 0.42, "isotope": "69Ga", "quadrupole_coupling_size_MHz": 20.6, "highest_NQR_line_MHz": 10.6}, "Cl1": {"Vzz_1e21_V_per_m2": 17.1, "asymmetry": 0.42, "Vzz_axis": "towards a neighbouring Ga", "isotope": "35Cl", "quadrupole_coupling_size_MHz": 33.7, "highest_NQR_line_MHz": 17.3}, "Cl2": {"Vzz_1e21_V_per_m2": 20.6, "asymmetry": 0.04, "Vzz_axis": "towards a neighbouring Ga", "isotope": "35Cl", "quadrupole_coupling_size_MHz": 40.8, "highest_NQR_line_MHz": 20.4}, "Cl3": {"Vzz_1e21_V_per_m2": 14.2, "asymmetry": 0.89, "Vzz_axis": "towards a neighbouring Ga", "isotope": "35Cl", "quadrupole_coupling_size_MHz": 28.0, "highest_NQR_line_MHz": 15.7}}}, "ground_state": {"method": "r²SCAN+rVV10", "program": "dft", "energy_above_hull_meV_per_atom": 9, "magnetic_order": "none"}, "notes_on_the_results": {"notes": ["By Löwdin's projections, Cl1's p orbital along the axis of Vzz holds 1.64 electrons, and the two across it 1.91 each on average; Cl2's p orbital along the axis of Vzz holds 1.59 electrons, and the two across it 1.91 each on average; Cl3's p orbital along the axis of Vzz holds 1.65 electrons, and the two across it 1.89 each on average. These counts move charge from anions to cations, so they compare only between sites with like neighbours, and to about 0.03 electron. In our tests such counts followed large changes of a gradient, but not always those of about 10%.", "Where the asymmetry is near 1, Vzz's sign and axis say little.", "The remaining notes are on the crystal's structure and ground state.", "The crystal lies 9 meV per atom above another structure of this formula, one from the Materials Project in space group Pc."]}, "run_times": {"this_property": ["r²SCAN+rVV10 single point with electric field gradients (11 atoms, 126 k-points): 7 s on 16 vCPUs (AMD EPYC).", "r²SCAN+rVV10 single point (11 atoms, 126 k-points): 10 s on 16 vCPUs (AMD EPYC).", "Together these used 4.5 vCPU-minutes."]}}